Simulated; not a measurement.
{"formula": "Ba2LaCu2CoO7", "space_group": "Pmmm", "property": "a calculation that gave no result", "of": {"calculation": "magnetocrystalline anisotropy", "settings": {"functional": "r2SCAN", "self-consistent": false}}, "method": {"name": "magnetocrystalline anisotropy, for the crystal as relaxed in r²SCAN+U (U = 3 eV on Cu and 2.3 eV on Co)", "program": "dft"}, "notes": ["The remaining notes are on the crystal's structure and ground state.", "In our tests on ten oxides and oxychlorides of divalent Cu, the gap in r²SCAN with a U missed measured ones by 0.4 eV on average, and was from 1.0 too narrow to 0.4 too wide.", "r²SCAN+U can choose the wrong magnetic order, or give one to a crystal that really has none.", "Where Cu is beyond divalent, the gap and the moments can be false: r²SCAN with a U gave both to LaCuO₃, whose films are paramagnetic metals (Wang et al., arXiv:2504.07369, 2025)."], "structure": {"cell": {"a": 3.917, "b": 3.916, "c": 11.815}, "sites": [["Ba", "2q", 0, 0, 0.3164], ["La", "1a", 0, 0, 0], ["Cu", "2t", 0.5, 0.5, 0.1515], ["Co", "1h", 0.5, 0.5, 0.5], ["O", "1d", 0.5, 0, 0.5], ["O", "2r", 0, 0.5, 0.1346], ["O", "2s", 0.5, 0, 0.1328], ["O", "2t", 0.5, 0.5, 0.3484]], "relaxed_in": "r²SCAN+U (U = 3 eV on Cu and 2.3 eV on Co)", "starting_structure": "a calculated one from the Materials Project"}, "ground_state": {"method": "r²SCAN+U", "program": "dft", "energy_above_hull_meV_per_atom": 18, "magnetic_order": "antiferromagnetic"}, "notes_on_the_results": {"notes": ["The anisotropy is not settled, since the spins' response to spin–orbit coupling comes out unstable. An unstable response may be the method's fault, or the calculated collinear order may be no minimum."]}, "run_times": {"this_calculation": ["r²SCAN single point with force-theorem magnetic anisotropy, stopped by an error, 3 runs (26 atoms, 48 k-points, spin-polarised): 2.3 to 5.4 min each on 16 vCPUs (AMD EPYC), summing to 12 min."]}}